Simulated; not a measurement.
{"formula": "Th2Cd3Pb3", "space_group": "Pmmm", "property": "Bader charges", "method": {"name": "r²SCAN, with Bader's analysis of the density", "program": "our DFT code", "known_error": "In our tests on over 100 crystals, our DFT code's and VASP's mean charges of an element differed by 0.01 e in the median, and by about 0.3 e at most, in perchlorates, where our DFT code's match a calculation with all the electrons."}, "notes": ["Sites are numbered by element in the order of the structure's list, and are given only where an element's atoms differ by 0.05 e or more.", "A Bader charge is not an oxidation state: in a salt it's usually smaller, and in an alloy it also counts how the atoms share the space.", "Our own script averages the atoms' charges, and gives any maximum of the density on a bond between two like atoms of a non-metal or metalloid to those atoms.", "Electrons between the atoms, as in an electride, count as an atom's unless the density has a maximum there.", "The values leave out spin–orbit coupling."], "values": {"mean_charges_e": {"Th": 1.48, "Cd": -0.34, "Pb": -0.65}, "charges_of_unlike_sites_e": {"Cd1": -0.38, "Cd2": -0.31, "Pb1": -0.71, "Pb2": -0.67, "Pb3": -0.58}, "mean_basin_volumes_Å3": {"Th": 25.8, "Cd": 25.0, "Pb": 30.3}}, "structure": {"cell": {"a": 4.763, "b": 4.926, "c": 9.274}, "sites": [["Th", "2q", 0, 0, 0.2534], ["Cd", "1e", 0, 0.5, 0], ["Cd", "2t", 0.5, 0.5, 0.2345], ["Pb", "1b", 0.5, 0, 0], ["Pb", "1d", 0.5, 0, 0.5], ["Pb", "1g", 0, 0.5, 0.5]], "relaxed_in": "r²SCAN", "starting_structure": "a calculated one from the Alexandria database"}, "ground_state": {"method": "r²SCAN", "program": "our DFT code", "energy_above_hull_meV_per_atom": 15, "magnetic_order": "none"}, "run_times": {"this_property": ["Our DFT code, r²SCAN single point with Bader charges (8 atoms, 432 k-points): 48 s on 4 vCPUs (Intel Xeon)."]}}